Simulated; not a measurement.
{"formula": "Cs3Bi2UTe6", "space_group": "C2/m", "property": "effective masses", "method": {"name": "r²SCAN+rVV10 without spin–orbit coupling or phonons, as the bare bands' conductivity masses, averaged over each edge's carriers at 300 K", "program": "The DFT code and BoltzTraP2 26.3.1", "known_error": "We have no test on magnets or on bands as narrow as its holes', whose masses depend strongly on the functional, and whose real carriers often hop as small polarons."}, "notes": ["A carrier's mass is the harmonic mean over directions.", "The distance to the next band is the least at one k-point, among the states within 0.1 eV of the edge.", "The masses are averaged over magnetic domains.", "The moments are held in their order, which a real crystal may have lost at 300 K. Another order, even of nearly the same energy, can halve or double a heavy mass.", "Values are capped at 50 mₑ. A heavier mass is only rough, and the interpolation's noise can make it far too light.", "In reality an actinide's 5f bands are much changed by spin–orbit coupling and by correlation, which are left out, so the figures for any edge that is made of them are only a rough guide.", "The remaining notes are on the crystal's structure and ground state.", "A partly filled 5f shell has several states in r²SCAN, and a calculation can end in one that is up to 0.1 eV per atom above the lowest, with another gap and another ranking of the magnetic orders.", "The ground state's moments on uranium are the spins alone, without the orbital moments that spin–orbit coupling brings. The real moments on uranium, and their order, may be quite different, or they may vanish.", "With moments on an open 5f shell, the gap in r²SCAN+rVV10 was typically one to two thirds of HSE06's in our tests, both without spin–orbit coupling, which may narrow them.", "With spin–orbit coupling a gap in r²SCAN+rVV10 is usually too narrow, so it needn't be nearer the real one than the gap without.", "r²SCAN+rVV10 can choose the wrong magnetic order, or give one to a crystal that really has none."], "caution": "Some of these results are doubtful; see the notes after them.", "values": {"electron_mass_mₑ": 0.59, "electron_masses_by_direction_mₑ": {"at 2° from a": 0.38, "along b": 0.43, "at 2° from the normal to the ab plane": 9.7}, "electron_density_of_states_mass_mₑ": 0.96, "effective_density_of_conduction_states_at_300_K_per_cm3": 2.4e+19, "distance_to_the_next_conduction_band_of_its_spin_eV": 0.2, "hole_mass_mₑ": 38, "hole_masses_by_direction_mₑ": {"along b": 21, "along a": 33, "normal to the ab plane": "over 50"}, "hole_density_of_states_mass_mₑ": 14, "effective_density_of_valence_states_at_300_K_per_cm3": 1.3e+21, "distance_to_the_next_valence_band_of_its_spin_eV": 0.04}, "structure": {"cell": {"a": 7.999, "b": 13.855, "c": 9.245, "beta": 106.77}, "sites": [["Cs", "2a", 0, 0, 0], ["Cs", "4g", 0, 0.334, 0], ["Bi", "4h", 0, 0.1667, 0.5], ["U", "2d", 0, 0.5, 0.5], ["Te", "4i", 0.229, 0, 0.6946], ["Te", "8j", 0.233, 0.3321, 0.6951]], "relaxed_in": "r²SCAN+rVV10", "starting_structure": "a calculated one from the Alexandria database"}, "ground_state": {"method": "r²SCAN+rVV10", "program": "dft", "energy_above_hull_meV_per_atom": 0, "magnetic_order": "antiferromagnetic"}, "notes_on_the_results": {"notes": ["Spin–orbit coupling, which is left out, takes much of r²SCAN+rVV10's gap, so the real masses may be far from these, and even several times lighter.", "Holes: 21.0 mₑ along b, 32.7 along a and 990 normal to the ab plane, with a harmonic mean of 37.8. Their density-of-states mass, with all bands and valleys, is 13.6 mₑ. At the edge's own wavevector, the next band of its spin lies 0.06 eV lower. Among the states within 0.1 eV of the edge, that vertical distance falls to about 0.04 eV.", "HSE06 puts a band edge in another valley, so the masses may differ from these.", "The gap of these bands, 0.60 eV, is well under HSE06's, 1.47, so their edges may be other states than the real ones, or have other shapes.", "The magnetic cell is twice as large as the crystal's primitive cell. That folds the bands, so the next band can be the same one, brought from another wavevector."]}, "run_times": {"this_property": ["r²SCAN+rVV10 single point with band energies, 6 runs (24 atoms, 48 k-points, spin-polarised): from 2.4 min (bands at 20 k-points) to 12 min (bands at 320 k-points) on 16 vCPUs, summing to 44 min.", "BoltzTraP2, band interpolation and Boltzmann transport (24 atoms, 14 bands, 521 irreducible k-points): 17 s on 4 vCPUs (Intel Xeon).", "Together these used 12 vCPU-hours."]}}